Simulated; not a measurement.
{"formula": "ThUO4", "space_group": "R-3m", "property": "magnetic ground state among collinear orders", "method": {"name": "r²SCAN+U (U = 1 eV on uranium)", "program": "dft", "known_error": "On oxides and halides of Ce and uranium we have tested it on only two measured magnets, which are too few to give its error."}, "notes": ["The moments are spins alone, and a site's is that within a sphere whose radius is about 0.4 of its atom's shortest bond.", "The values with spin–orbit coupling rest on a further run, with no atom moved and the spins started along c. All the others leave it out. A small change in an actinide's spin doesn't show that the coupling matters little.", "The moments on uranium are the spins alone, without the orbital moment, which opposes the spin and is usually as large or larger. The real moments on uranium, and their order, may be quite different, or they may vanish.", "In our tests on UO₂, CeO₂ and CeF₃, the gap in r²SCAN+U was about 1 to 3 eV too narrow (against the measured gaps in Chen and Kaltsoyannis, J. Phys. Chem. C 126, 11426, 2022; Lukens et al., Chemical Science, 2023; and Itoh et al., Journal of Luminescence, 2009).", "With spin–orbit coupling a gap in r²SCAN+U is usually too narrow, so it needn't be nearer the real one than the gap without."], "caution": "Some of these results are doubtful; see the notes after them.", "values": {"magnetic_order": "ferromagnetic", "kind_of_order_is_decided_in_this_method": false, "net_moment_μB_per_formula_unit": 2.0, "magnetisation_T": 0.27, "site_moments_μB": {"U": 1.73}, "with_spin_orbit": {"sizes_of_spin_moments_μB": {"U": 1.62}, "net_spin_moment_μB_per_formula_unit": 1.89}, "without_it_on_the_same_k_points": {"sizes_of_spin_moments_μB": {"U": 1.73}, "net_spin_moment_μB_per_formula_unit": 2.0}, "list_of_orders": [{"order": "spins opposed in none of the U–U pairs at 3.87 Å, half at 6.81 Å and 1/3 at 6.83 Å", "energy_meV_per_magnetic_atom": -0.2}, {"order": "spins opposed in none of the U–U pairs at 3.87 Å, all at 6.81 Å and 2/3 at 6.83 Å", "energy_meV_per_magnetic_atom": -0.1}, {"order": "parallel spins", "energy_meV_per_magnetic_atom": 0}, {"order": "spins opposed in half of the U–U pairs at 3.87 Å, all at 6.81 Å and 2/3 at 6.83 Å", "energy_meV_per_magnetic_atom": 2.0}, {"order": "spins opposed in all of the U–U pairs at 3.87 Å, all at 6.81 Å and 2/3 at 6.83 Å", "energy_meV_per_magnetic_atom": 3.5}]}, "structure": {"cell": {"a": 3.909, "c": 19.307}, "sites": [["Th", "3a", 0, 0, 0], ["U", "3b", 0, 0, 0.5], ["O", "6c", 0, 0, 0.1263], ["O", "6c", 0, 0, 0.3761]], "relaxed_in": "r²SCAN+U (U = 1 eV on uranium)", "starting_structure": "a calculated one from the Alexandria database"}, "ground_state": {"method": "r²SCAN+U", "program": "dft", "energy_above_hull_meV_per_atom": 15}, "notes_on_the_results": {"notes": ["By their coarse meshes of k-points, the list's energies can be several meV off.", "The magnetic order is undecided, since the lowest states are too close to rank with confidence. One of them has opposed spins and no net moment, and the values are for another.", "This is the lowest state found from ten collinear starts. The list's distances and energies, per U, are from rougher runs with fewer k-points, on the structure relaxed from parallel spins. With the full k-points, and relaxed only where that promised a gain, the best other state lies within 0.1 meV per U of it. In the rougher runs, an opposed order at +2.0 meV per U has a gap in r²SCAN+U that is 0.18 eV wider than parallel spins'. The list leaves out further states, from +3.5 up.", "An order of the f orbitals strains the crystal by up to 1.2% and shifts atoms by up to 0.02 Å, which is averaged out in the structure that is given. Before that averaging, U has 8 O (4 at 2.36, 2 at 2.39 and 2 at 2.44 Å).", "The electrons with a U may settle in several states, and this is the lowest that a search found in this cell. The orbitals with a U have less symmetry than the starting structure, and the atoms were free to follow. An order of f orbitals can distort a crystal far more here than it really does."]}}